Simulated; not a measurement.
{"material": "amorphous SiO₂/largely crystalline HfO₂ with an oxide layer of 50% Mg and 50% Y", "family": "dipole layers between amorphous silica and largely crystalline hafnia", "design": {"dopant": "Mg", "codopant": "Y", "share": 50}, "added_cations_1e14_per_cm2": {"Mg": 3.63, "Y": 3.63}, "method": "Learned potentials made this structure. NEP89 quenched the two films, and PET-MAD relaxed them, and then, with every mass set to 25 u, melted the middle of the stack at 5000 K, held it at 3200 K for 4.5 ps, cooled it to 1400 K in 9 ps and then to 100 K, and relaxed it. r²SCAN at 500 eV (PAW, Γ point, dipole correction) then relaxed it for up to 12 steps, towards 0.12 eV/Å. Atoms tagged 0 stayed where the potentials put them, and those tagged 2 moved as one body. The undoped stacks' and crystalline oxides' values were calculated beforehand in the DFT code, with the same PAW files. A threshold shift is the vacuum step of a blank, which is the same stack with a layer of HfO₂, less this stack's.", "check_against_measurements": "This method missed its check: for six elements, differences between mean shifts were 0.32 V off, where 0.25 was allowed and predicting no change gives 0.44. That supports a large change's direction, and not its size. The other quantities are unchecked. Measured with Y alone, in other stacks: −0.14 V for 0.1 nm of its oxide, and −0.22 V for 0.7 nm (Zheng et al., IEEE Transactions on Electron Devices, 2022).", "limits": "There is no silicon channel, gate metal or fixed charge, and the layer was put at the interface by hand. The potentials have no explicit long-range electrostatics. PET-MAD's energies favour large dipoles more than r²SCAN's do, so it probably exaggerates differences between layers. The slab's free faces can set its gap. The melt's height is fixed by an assumed volume for each oxide, which the added thickness mostly repeats.", "note": "This is one small glass. Its step scatters from glass to glass by 0.6 to 1.2 V, depending on the layer, so only the mean of many is a prediction. A state's shares are as the DFT code divides it among the atoms, and another division would give other shares.", "zero_of_the_shifts": "The blank only adds HfO₂ to HfO₂, which should shift nothing, yet its vacuum step lies 0.26 ± 0.05 V from that of the stack with no layer, for an unknown cause. So the zero of these shifts is unsure by about that much, and those from the blank were mostly more negative than the measured ones.", "threshold_shift_of_all_cells_V": {"mean": -0.422, "standard_error": 0.072, "cells": 128, "mean_from_the_stack_with_no_layer": -0.158}, "r2SCAN": {"vacuum_step_hafnia_less_silica_eV": -0.727, "slab_gap_eV": 4.201, "highest_filled_state_shares": {"O": 0.96, "Si": 0.0, "Hf": 0.03, "Mg": 0.0, "Y": 0.01}, "lowest_empty_state_shares": {"O": 0.4, "Si": 0.01, "Hf": 0.55, "Mg": 0.01, "Y": 0.03}, "threshold_shift_V": -1.095, "largest_force_left_eV_per_angstrom": 0.097, "dopants": {"Mg": {"effective_coordination_number": 4.14, "oxygen_bond_angstrom": 1.997, "share_of_its_oxygens_on_Si": 0.44, "share_of_its_oxygens_on_Hf": 0.67}, "Y": {"effective_coordination_number": 5.27, "oxygen_bond_angstrom": 2.276, "share_of_its_oxygens_on_Si": 0.52, "share_of_its_oxygens_on_Hf": 0.62}}, "Si_O_Si_bridges": 41, "oxygens_on_one_Si": 14, "O_O_bonds": 0}, "structure_from_the_learned_potentials": {"cell_angstrom": [10.5, 10.5, 29.0], "elements": "O O Si O O O O O O Si Si Si Si O O Si O Si O O O Si Si O O Si O O Si O O O O Si O Si Si O O Si O O O O O O O O Si O O O Si O O O O Si Si Si Si O Si Si O O O O O Si O O Hf O O Hf O Hf Hf O O O Hf Hf O O Hf O Hf O Hf O O O Hf O Hf O O O O O Hf O O O O O O O O O O O O O O O O Hf O O Hf Hf O O O Hf O O Hf Hf O O O Hf O O Hf Hf O Hf Hf Hf Mg O Y Mg O Y Mg O O O O O Mg Y O O Y O", "tags": "110010010100100011101110111010101001111001101001011001010110000100111010212121212121211122222212111112212222111211112111111211222211222212212122111111111111111111", "positions_angstrom": [[1.895, 4.748, 12.331], [4.401, 8.737, 10.023], [0.344, 5.976, 6.386], [9.718, 9.804, 5.575], [3.409, 6.818, 11.376], [4.152, 6.838, 8.073], [7.251, 0.693, 5.459], [10.044, 2.487, 12.954], [0.529, 8.757, 7.693], [8.747, 2.126, 16.3], [0.458, 9.596, 9.065], [3.5, 6.407, 6.646], [7.135, 5.847, 10.804], [6.832, 5.11, 6.936], [0.654, 3.058, 8.118], [5.507, 4.121, 6.804], [7.142, 10.208, 9.959], [4.686, 7.89, 11.344], [0.199, 5.863, 16.438], [6.113, 8.684, 8.078], [2.852, 2.262, 9.391], [4.285, 3.134, 9.628], [9.035, 7.373, 12.538], [4.323, 5.068, 6.189], [9.5, 9.108, 9.652], [8.502, 9.721, 10.734], [4.558, 9.007, 12.517], [5.189, 3.599, 8.312], [1.217, 2.037, 9.208], [5.562, 2.706, 5.932], [8.303, 6.066, 11.902], [8.28, 10.356, 7.662], [7.398, 2.023, 15.391], [6.818, 10.139, 8.345], [4.544, 0.043, 5.542], [3.371, 5.225, 11.893], [6.311, 2.984, 14.644], [4.089, 9.288, 15.058], [6.042, 7.043, 11.066], [5.759, 1.071, 6.096], [3.595, 9.379, 7.693], [7.763, 5.698, 9.302], [5.339, 2.282, 10.569], [9.48, 6.137, 7.316], [3.769, 4.378, 10.536], [8.721, 3.647, 7.666], [3.735, 7.748, 5.684], [1.551, 9.203, 10.136], [0.486, 8.895, 6.059], [0.447, 2.329, 10.655], [8.957, 7.269, 14.175], [1.92, 6.02, 6.864], [4.563, 8.34, 8.497], [8.111, 6.812, 17.751], [1.916, 9.595, 5.614], [6.387, 4.506, 11.244], [0.292, 7.362, 5.49], [3.357, 9.397, 13.619], [6.526, 2.927, 11.511], [8.717, 0.44, 6.191], [3.476, 9.358, 6.065], [0.119, 4.393, 5.907], [10.071, 3.192, 6.901], [9.502, 2.004, 11.547], [9.642, 1.796, 6.189], [0.574, 0.648, 8.689], [2.473, 0.34, 13.607], [9.289, 0.418, 11.472], [6.246, 2.519, 13.066], [8.234, 5.179, 7.803], [8.232, 8.649, 11.921], [5.866, 0.78, 7.692], [6.641, 5.924, 22.014], [1.533, 2.677, 14.863], [4.892, 7.037, 21.724], [6.185, 7.683, 17.349], [6.64, 4.551, 23.487], [5.134, 4.753, 19.438], [1.394, 3.26, 23.115], [6.668, 3.494, 18.945], [3.143, 4.551, 23.485], [6.696, 0.79, 19.974], [8.393, 8.51, 23.11], [3.642, 2.44, 17.192], [1.395, 9.766, 21.528], [4.538, 8.991, 17.658], [9.649, 5.24, 18.071], [2.962, 4.421, 16.602], [3.141, 5.924, 22.012], [3.142, 9.801, 23.486], [10.142, 0.677, 22.01], [10.142, 4.554, 23.487], [3.143, 2.11, 23.541], [6.643, 7.36, 23.539], [2.669, 8.952, 16.729], [1.394, 4.515, 21.531], [1.336, 0.801, 15.468], [9.763, 6.243, 19.809], [9.666, 8.952, 18.993], [5.118, 1.109, 17.816], [7.082, 9.346, 16.552], [8.391, 4.515, 21.532], [8.393, 3.26, 23.114], [6.655, 6.055, 19.963], [10.142, 2.112, 23.539], [3.142, 7.36, 23.537], [4.892, 1.789, 21.724], [10.142, 7.363, 23.538], [4.299, 5.13, 13.186], [3.354, 5.841, 19.882], [0.838, 9.149, 15.448], [8.391, 9.765, 21.526], [9.354, 3.6, 16.57], [2.75, 7.041, 16.081], [9.717, 3.433, 19.27], [8.413, 1.325, 17.71], [8.392, 7.04, 21.723], [4.823, 5.94, 17.76], [6.546, 8.679, 19.236], [8.033, 2.255, 19.451], [1.517, 2.334, 17.57], [0.039, 0.981, 19.879], [1.098, 9.724, 19.386], [6.642, 0.674, 22.014], [3.548, 3.24, 19.064], [3.067, 0.182, 19.794], [10.142, 9.803, 23.48], [1.394, 8.51, 23.111], [4.892, 9.762, 21.53], [1.394, 1.792, 21.724], [8.246, 7.672, 19.69], [2.627, 6.04, 18.01], [4.893, 4.513, 21.529], [6.643, 2.11, 23.54], [6.643, 9.801, 23.486], [4.893, 8.508, 23.113], [4.894, 2.867, 15.468], [8.392, 1.791, 21.723], [3.142, 0.674, 22.015], [1.197, 2.889, 19.439], [1.392, 7.04, 21.722], [5.061, 10.239, 19.289], [10.141, 5.926, 22.015], [4.893, 3.259, 23.112], [7.608, 6.157, 14.888], [9.786, 1.022, 15.685], [0.79, 7.173, 14.579], [1.011, 3.923, 16.291], [6.022, 6.964, 15.539], [1.658, 2.657, 12.734], [1.675, 7.947, 11.495], [0.108, 7.299, 12.329], [2.037, 8.013, 18.479], [6.713, 4.521, 14.788], [3.111, 0.62, 16.358], [1.075, 10.27, 17.511], [5.356, 10.393, 16.207], [9.216, 9.7, 16.935], [2.302, 8.21, 13.358], [1.13, 4.765, 18.538], [4.531, 5.377, 15.294], [8.07, 2.605, 11.063]]}, "structure_after_r2SCAN": {"cell_angstrom": [10.5, 10.5, 29.0], "elements": "O O Si O O O O O O Si Si Si Si O O Si O Si O O O Si Si O O Si O O Si O O O O Si O Si Si O O Si O O O O O O O O Si O O O Si O O O O Si Si Si Si O Si Si O O O O O Si O O Hf O O Hf O Hf Hf O O O Hf Hf O O Hf O Hf O Hf O O O Hf O Hf O O O O O Hf O O O O O O O O O O O O O O O O Hf O O Hf Hf O O O Hf O O Hf Hf O O O Hf O O Hf Hf O Hf Hf Hf Mg O Y Mg O Y Mg O O O O O Mg Y O O Y O", "tags": "110010010100100011101110111010101001111001101001011001010110000100111010212121212121211122222212111112212222111211112111111211222211222212212122111111111111111111", "positions_angstrom": [[2.037, 4.959, 12.602], [4.391, 8.719, 10.018], [0.344, 5.976, 6.386], [9.718, 9.804, 5.575], [3.618, 6.663, 11.191], [4.152, 6.838, 8.073], [7.251, 0.693, 5.459], [10.055, 2.695, 12.824], [0.529, 8.757, 7.693], [9.099, 1.764, 16.056], [0.458, 9.596, 9.065], [3.5, 6.407, 6.646], [7.249, 5.794, 10.796], [6.832, 5.11, 6.936], [0.654, 3.058, 8.118], [5.507, 4.121, 6.804], [7.162, 10.201, 9.966], [4.85, 7.788, 11.236], [0.421, 5.528, 16.155], [6.113, 8.684, 8.078], [2.911, 2.168, 9.243], [4.298, 3.043, 9.607], [9.191, 7.364, 12.496], [4.323, 5.068, 6.189], [9.513, 9.141, 9.664], [8.53, 9.747, 10.766], [4.862, 8.842, 12.444], [5.189, 3.599, 8.312], [1.268, 2.013, 9.153], [5.562, 2.706, 5.932], [8.344, 6.051, 11.963], [8.28, 10.356, 7.662], [7.741, 1.72, 15.154], [6.818, 10.139, 8.345], [4.544, 0.043, 5.542], [3.514, 5.189, 11.932], [6.664, 2.735, 14.483], [4.366, 8.935, 14.906], [6.21, 7.034, 10.86], [5.759, 1.071, 6.096], [3.595, 9.379, 7.693], [7.893, 5.659, 9.317], [5.418, 2.222, 10.477], [9.48, 6.137, 7.316], [3.606, 4.088, 10.685], [8.721, 3.647, 7.666], [3.735, 7.748, 5.684], [1.593, 9.21, 10.087], [0.486, 8.895, 6.059], [0.54, 2.326, 10.61], [9.263, 7.207, 14.131], [1.92, 6.02, 6.864], [4.563, 8.34, 8.497], [8.479, 6.537, 17.529], [1.916, 9.595, 5.614], [6.436, 4.462, 11.16], [0.292, 7.362, 5.49], [3.615, 9.13, 13.493], [6.641, 2.872, 11.364], [8.717, 0.44, 6.191], [3.476, 9.358, 6.065], [0.119, 4.393, 5.907], [10.071, 3.192, 6.901], [9.552, 2.065, 11.456], [9.642, 1.796, 6.189], [0.574, 0.648, 8.689], [2.731, 0.032, 13.489], [9.301, 0.48, 11.486], [6.505, 2.341, 12.89], [8.234, 5.179, 7.803], [8.346, 8.656, 11.955], [5.866, 0.78, 7.692], [7.018, 5.625, 21.777], [1.776, 2.396, 14.665], [5.269, 6.739, 21.486], [6.535, 7.379, 17.169], [7.016, 4.252, 23.249], [5.545, 4.427, 19.208], [1.77, 2.962, 22.877], [7.109, 3.194, 18.695], [3.52, 4.253, 23.248], [7.056, 0.5, 19.744], [8.769, 8.212, 22.873], [4.004, 2.123, 17.0], [1.772, 9.467, 21.29], [4.878, 8.67, 17.464], [9.962, 4.925, 17.845], [3.305, 4.105, 16.415], [3.518, 5.625, 21.774], [3.518, 9.502, 23.249], [10.519, 0.379, 21.773], [10.519, 4.255, 23.25], [3.519, 1.812, 23.304], [7.019, 7.062, 23.302], [2.986, 8.619, 16.531], [1.77, 4.216, 21.293], [1.678, 0.483, 15.25], [10.131, 5.95, 19.573], [10.032, 8.66, 18.733], [5.487, 0.793, 17.592], [7.417, 9.038, 16.348], [8.767, 4.217, 21.294], [8.769, 2.961, 22.876], [7.025, 5.759, 19.723], [10.519, 1.813, 23.301], [3.518, 7.061, 23.299], [5.269, 1.49, 21.486], [10.519, 7.064, 23.301], [4.584, 5.03, 13.074], [3.745, 5.54, 19.669], [1.195, 8.795, 15.258], [8.767, 9.466, 21.289], [9.708, 3.221, 16.383], [3.059, 6.702, 15.9], [10.079, 3.136, 19.068], [8.787, 0.946, 17.455], [8.768, 6.741, 21.485], [5.194, 5.62, 17.544], [6.919, 8.383, 19.042], [8.432, 1.889, 19.182], [1.891, 2.024, 17.402], [0.38, 0.691, 19.655], [1.447, 9.429, 19.148], [7.018, 0.376, 21.776], [3.962, 2.96, 18.845], [3.429, -0.108, 19.559], [10.518, 9.505, 23.242], [1.77, 8.212, 22.873], [5.268, 9.463, 21.292], [1.77, 1.493, 21.486], [8.634, 7.397, 19.47], [2.994, 5.721, 17.835], [5.27, 4.214, 21.291], [7.02, 1.812, 23.302], [7.019, 9.503, 23.248], [5.269, 8.209, 22.875], [5.253, 2.622, 15.304], [8.768, 1.492, 21.485], [3.518, 0.376, 21.777], [1.532, 2.598, 19.245], [1.768, 6.742, 21.484], [5.426, 9.931, 19.063], [10.518, 5.627, 21.777], [5.27, 2.96, 22.875], [7.989, 5.904, 14.721], [10.107, 0.658, 15.384], [1.117, 6.8, 14.334], [1.351, 3.617, 16.148], [6.376, 6.695, 15.351], [1.676, 2.82, 12.624], [1.826, 7.865, 11.337], [0.223, 7.224, 12.108], [2.382, 7.705, 18.294], [7.09, 4.26, 14.636], [3.463, 0.335, 16.133], [1.426, 9.979, 17.285], [5.679, 10.05, 15.999], [9.579, 9.28, 16.612], [2.59, 7.939, 13.146], [1.461, 4.47, 18.276], [4.895, 5.102, 15.189], [8.175, 2.648, 10.814]]}, "run_times": ["melt and quench of 2 cells with the learned potential PET-MAD, 64 runs (162 atoms): 3,751 to 5,517 s each on 4 vCPUs (AMD EPYC).", "r²SCAN relaxation, 128 runs (162 atoms): 134 to 1,151 s each on 16 vCPUs (AMD EPYC, Intel Xeon).", "HSE06 single point, 4 runs (162 atoms): 426 to 586 s each on 16 vCPUs (AMD EPYC)."]}